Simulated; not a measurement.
{"formula": "Ca3Ni3Zn", "space_group": "Cmcm", "property": "orbital make-up of the electronic states", "method": {"name": "r²SCAN, with Löwdin's projections of the states", "program": "our DFT code", "known_error": "In our tests on 61 crystals, our DFT code and VASP agreed within 0.05 eV on a centre and 1 point on a share nine times in ten, but another choice of orbitals often changes a share by 10 to 60% of itself, and typically moves a centre by 0.1 eV, or by 0.3 for an early metal's d and 0.7 for a metal's p."}, "notes": ["Our DFT code projects the states on free atoms' orbitals, made orthogonal by Löwdin's method, and our own script averages over energy, so counts and shares are approximate.", "A shell's centre is the mean energy of the middle 80% of its filled states, over all its element's atoms, and its marks are the means around their 10% and 90% points. Its count includes its share of the bonds, so a formally empty shell has one too.", "In our tests against measurement (in arXiv:1505.05245 and arXiv:2007.11150), r²SCAN put the d states of Zn and Cd 1.6 to 3.2 eV too high.", "Energies are from the Fermi level, and states are counted down to −12 eV, or −17 for Zn 3d. A shell may have gaps between its marks, so its centre is a mean and needn't be a level. Weight in a distant band can pull a mark far out, and the centre too.", "Densities of states are of both spins, and are converged to about 5%, except beside narrow peaks and in dips. Those at the Fermi level are averaged over about 0.1 eV, so beside a steep edge they take in its tail.", "The rest of the states lies in shells that aren't named, such as most elements' outer s, or in no orbital, as between the atoms. Most metals' empty p shells aren't projected on, so their neighbours' counts and shares take in part of that weight.", "The empty d shell of Ca is projected on for the shares, and not for the counts.", "The d shell of Ca is wide enough to take in part of the neighbours' states, so its weight at the Fermi level can be too high."], "structure": {"cell": {"a": 4.164, "b": 10.297, "c": 12.848}, "sites": [["Ca", "4c", 0, 0.0091, 0.25], ["Ca", "8f", 0, 0.2778, 0.6055], ["Ni", "4c", 0, 0.3261, 0.25], ["Ni", "8f", 0, 0.4334, 0.0856], ["Zn", "4a", 0, 0, 0]], "relaxed_in": "r²SCAN", "starting_structure": "a calculated one from the Alexandria database"}, "values": {"filled_shells": {"Ni 3d": {"electrons_per_atom": 9.1, "centre_eV": -1.55, "lower_mark_eV": -2.3, "upper_mark_eV": -0.7}, "Zn 3d": {"electrons_per_atom": 10.0, "centre_eV": -7.23, "lower_mark_eV": -7.4, "upper_mark_eV": -7.2}}, "states_at_the_fermi_level_per_eV_per_atom": 0.51, "mean_states_per_eV_per_atom_in_ranges_from_the_fermi_level": {"−1.5 to 0 eV": 1.58, "−0.3 to 0 eV": 0.62, "0 to 0.3 eV": 0.47, "0 to 1.5 eV": 0.6}, "shares_at_the_fermi_level_percent": {"Ni 3d": 42, "Ca 3d": 24, "the rest": 34}, "states_at_the_fermi_level_per_eV_per_atom_of_its_element": {"Ca 3d": 0.28, "Ni 3d": 0.5, "Zn 3d": 0.011}}, "ground_state": {"method": "r²SCAN", "program": "our DFT code", "energy_above_hull_meV_per_atom": 5, "magnetic_order": "none"}, "notes_on_the_results": {"notes": ["Within 1.5 eV of the Fermi level the density of states, per eV and atom and averaged over about 0.1 eV, is highest (3.74) at −1.40 eV. It stays above half of that from −2.38 to −1.07 eV, which reaches beyond those 1.5 eV. Within 1.5 eV of the Fermi level it is lowest (0.46) at +0.30 eV."]}, "run_times": {"this_property": ["Our DFT code, r²SCAN single point with density of states, 2 runs (14 atoms, 243 k-points, 1,445-point k-mesh for the density of states): 50 to 58 s each on 16 vCPUs (AMD EPYC).", "Of these, the runs added for the analysis of the shells (methods run: r²SCAN) used 15 vCPU-minutes.", "Of these, the runs added for the analysis of the Fermi level (methods run: r²SCAN) used 13 vCPU-minutes.", "A calculation may also rest on runs that weren't added for it."]}}